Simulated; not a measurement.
{"formula": "ZrNiRhPd", "space_group": "Pmmm", "property": "electric field gradients and quadrupole couplings", "method": {"name": "r²SCAN", "program": "our DFT code", "known_error": "In our tests on 74 crystals, none a known magnet or with a U, 83 quadrupole couplings lay typically 10% from the measured ones, but small ones can be far off, and in four salts with nearly degenerate d orbitals Fe's Mössbauer splittings were mostly 1.6 to 3 times too large."}, "notes": ["The gradients are for atoms at rest. Vzz is the tensor's principal value of largest size. A coupling is the size of eQVzz/h, for the isotope's tabulated quadrupole moment Q (Stone, IAEA, INDC(NDS)-0833, 2021).", "The gradient at Pd is what is left of large parts that cancel. In our repeats of gradients over 0.3 × 10²¹ V/m² that passed our other checks, our DFT code's and VASP's sizes differed by over a quarter at 3 of 36 sites of Pd and 12 of 55 of Pt.", "The gradient at Ni is less sure than the known error says. In our repeats of gradients over 0.3 × 10²¹ V/m² that passed our other checks, our DFT code's and VASP's sizes differed by over a quarter at 17 of 48 sites of Ni and 12 of 44 of Ir, against 4% of all others.", "The gradients are those of the magnetic state, whose order, uneven filling of the orbitals or slight distortion can give a site a gradient or an asymmetry that the structure's symmetry forbids. Where it makes a site's atoms differ, the largest is given. An NQR line leaves out the hyperfine field of that order, which would split it.", "The remaining notes are on the crystal's structure and ground state.", "r²SCAN can give a metal moments that are too large, or that the real one lacks, and can choose the wrong order."], "caution": "Some of these results are doubtful; see the notes after them.", "structure": {"cell": {"a": 3.818, "b": 3.841, "c": 4.02}, "sites": [["Zr", "1a", 0, 0, 0], ["Ni", "1g", 0, 0.5, 0.5], ["Rh", "1f", 0.5, 0.5, 0], ["Pd", "1d", 0.5, 0, 0.5]], "relaxed_in": "r²SCAN", "starting_structure": "a calculated one from the Alexandria database"}, "values": {"sites": {"Zr": {"Vzz_1e21_V_per_m2": 0.78, "asymmetry": 0.58, "isotope": "91Zr", "quadrupole_coupling_size_MHz": 3.34, "highest_NQR_line_MHz": 0.947}, "Ni": {"Vzz_1e21_V_per_m2": 1.32, "asymmetry": 0.73, "Vzz_axis": "along b", "isotope": "61Ni", "quadrupole_coupling_size_MHz": 5.19, "highest_NQR_line_MHz": 2.82}, "Rh": {"Vzz_1e21_V_per_m2": -8.05, "asymmetry": 0.23}, "Pd": {"Vzz_1e21_V_per_m2": -6.76, "asymmetry": 0.71, "isotope": "105Pd", "quadrupole_coupling_size_MHz": 108, "highest_NQR_line_MHz": 29.9}}}, "ground_state": {"method": "r²SCAN", "program": "our DFT code", "energy_above_hull_meV_per_atom": 27, "magnetic_order": "ferromagnetic"}, "notes_on_the_results": {"notes": ["By Löwdin's projections, Ni's d orbitals hold 8.82 electrons, and dxy + dx²−y² − (dxz + dyz)/2 − dz² is −0.02, with z along the axis of Vzz. These counts move charge from anions to cations, so they compare only between sites with like neighbours, and to about 0.03 electron. A positive imbalance makes Vzz more positive, but uneven p orbitals, which aren't counted, often outweigh it.", "At Zr, Rh and Pd, a coarser mesh of k-points may change the gradient by up to a quarter, or by 0.04 × 10²¹ V/m² where it is small."]}, "run_times": {"this_property": ["Our DFT code, r²SCAN single point with electric field gradients, 2 runs (4 atoms, spin-polarised): 46 s (6,300 k-points) and 2.7 min (16,758 k-points) on 16 vCPUs (AMD EPYC).", "Our DFT code, r²SCAN single point (4 atoms, 3,456 k-points, spin-polarised): 45 s on 16 vCPUs (AMD EPYC).", "Together these used 67 vCPU-minutes."]}}